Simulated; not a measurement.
{"formula": "BiPt3O8", "space_group": "P6_3mc", "property": "Bader charges", "method": {"name": "r²SCAN, with Bader's analysis of the density", "program": "our DFT code", "known_error": "In our tests on over 100 crystals, our DFT code's and VASP's mean charges of an element differed by 0.01 e in the median, and by about 0.3 e at most, in perchlorates, where our DFT code's match a calculation with all the electrons."}, "notes": ["Sites are numbered by element in the order of the structure's list, and are given only where an element's atoms differ by 0.05 e or more.", "A Bader charge is not an oxidation state: in a salt it's usually smaller, and in an alloy it also counts how the atoms share the space.", "Our own script averages the atoms' charges, and gives any maximum of the density on a bond between two like atoms of a non-metal or metalloid to those atoms.", "Electrons between the atoms, as in an electride, count as an atom's unless the density has a maximum there.", "The values leave out spin–orbit coupling."], "caution": "The crystal's structure or ground state is in some doubt; see the notes after the results.", "structure": {"cell": {"a": 6.219, "c": 9.694}, "sites": [["Bi", "2b", "1/3", "2/3", 0], ["Pt", "6c", 0.1674, 0.8326, 0.2912], ["O", "2a", 0, 0, 0.1935], ["O", "2b", "1/3", "2/3", 0.3906], ["O", "6c", 0.1463, 0.8537, 0.9027], ["O", "6c", 0.4818, 0.5182, 0.1821]], "relaxed_in": "r²SCAN", "starting_structure": "a calculated one from the Alexandria database"}, "values": {"mean_charges_e": {"Bi": 2.13, "Pt": 1.63, "O": -0.88}, "charges_of_unlike_sites_e": {"O1": -0.78, "O2": -0.81, "O3": -0.94, "O4": -0.87}, "mean_basin_volumes_Å3": {"Bi": 17.1, "Pt": 13.2, "O": 13.2}}, "ground_state": {"method": "r²SCAN", "program": "our DFT code", "energy_above_hull_meV_per_atom": 83, "magnetic_order": "none"}, "notes_on_the_results": {"notes": ["The remaining notes are on the crystal's structure and ground state.", "The ground state's bands, in r²SCAN, touch or overlap only slightly, and that functional can close a real gap."]}, "run_times": {"this_property": ["Our DFT code, r²SCAN single point with Bader charges (24 atoms, 320 k-points): 14 s on 16 vCPUs (AMD EPYC)."]}}